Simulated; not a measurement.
{"formula": "ZnGa2Te3Se", "space_group": "P1", "property": "Raman spectrum", "method": {"name": "harmonic modes at Γ, from force constants by displacements in r²SCAN+rVV10, and Born charges and Raman tensors by perturbation theory in r²SCAN, with Placzek's formula for a powder's areas at 532 nm and 300 K, off resonance", "program": "The DFT code, with our own scripts for the modes, their symmetries and their areas", "known_error": "In our tests on 40 insulators, half of 110 measured Raman lines were met within 1.4%, and nine in ten within 7%; the line of largest area was the one that is measured strongest in 8 of 10 crystals (whose spectra we took from memory), and no efficiency was set against a measured one."}, "notes": ["Strongest means of largest area. Widths aren't calculated, and a narrow line may stand taller.", "Only a few kinds of bond are examined in naming a mode's motion, so it may also stretch others.", "Stability away from Γ wasn't calculated.", "The values leave out spin–orbit coupling.", "The remaining notes are on the crystal's structure and ground state.", "The gap in r²SCAN+rVV10 is typically 20 to 30% too narrow, by our tests.", "With spin–orbit coupling a gap in r²SCAN+rVV10 is usually too narrow, so it needn't be nearer the real one than the gap without."], "caution": "Some of these results are doubtful; see the notes after them.", "values": {"lines_allowed_by_symmetry": 18, "strongest_line_cm-1": 118, "strongest_line_percent_of_area": 32, "strongest_line_efficiency_1e-9_per_cm_per_sr": 5600, "total_efficiency_1e-9_per_cm_per_sr": 17000, "lines": [{"frequency_cm-1": 63, "symmetry": "A", "area_percent_of_strongest": 13, "kinetic_energy_and_motion": "Te 59%, Zn 18%"}, {"frequency_cm-1": 67, "symmetry": "A", "area_percent_of_strongest": 15, "kinetic_energy_and_motion": "Te 55%, Ga 17%, Zn 15%"}, {"frequency_cm-1": 79, "symmetry": "A", "area_percent_of_strongest": 3, "kinetic_energy_and_motion": "Te 48%, Ga 24%, Zn 23%"}, {"frequency_cm-1": 82, "symmetry": "A", "area_percent_of_strongest": 22, "kinetic_energy_and_motion": "Te 58%, Ga 24%"}, {"frequency_cm-1": 88, "symmetry": "A", "area_percent_of_strongest": 12, "kinetic_energy_and_motion": "Te 40%, Ga 28%, Se 21%"}, {"frequency_cm-1": 103, "symmetry": "A", "area_percent_of_strongest": 79, "kinetic_energy_and_motion": "Te 72%, Ga 22%"}, {"frequency_cm-1": 118, "symmetry": "A", "area_percent_of_strongest": 100, "kinetic_energy_and_motion": "Te 47%, Se 46%"}, {"frequency_cm-1": 144, "symmetry": "A", "area_percent_of_strongest": 31, "kinetic_energy_and_motion": "Te 74%, Se 19%"}, {"frequency_cm-1": 157, "symmetry": "A", "area_percent_of_strongest": 6, "kinetic_energy_and_motion": "Te 73%, Se 19%"}, {"frequency_cm-1": 169, "symmetry": "A", "area_percent_of_strongest": 4, "kinetic_energy_and_motion": "Zn 63%, Te 31%"}, {"frequency_cm-1": 173, "symmetry": "A", "area_percent_of_strongest": 4, "kinetic_energy_and_motion": "Zn 61%, Te 30%"}, {"frequency_cm-1": 190, "symmetry": "A", "area_percent_of_strongest": 6, "kinetic_energy_and_motion": "Ga 59%, Te 34%"}, {"frequency_cm-1": 196, "symmetry": "A", "area_percent_of_strongest": 7, "kinetic_energy_and_motion": "Zn 41%, Se 24%, Te 22%; stretches Zn–Se"}, {"frequency_cm-1": 202, "symmetry": "A", "area_percent_of_strongest": 4, "kinetic_energy_and_motion": "Ga 64%, Te 33%"}, {"frequency_cm-1": 208, "symmetry": "A", "area_percent_of_strongest": 2, "kinetic_energy_and_motion": "Ga 59%, Se 17%, Te 15%"}, {"frequency_cm-1": 215, "symmetry": "A", "area_percent_of_strongest": 1, "kinetic_energy_and_motion": "Ga 75%, Te 23%"}, {"frequency_cm-1": 226, "symmetry": "A", "area_percent_of_strongest": 1, "kinetic_energy_and_motion": "Ga 57%, Se 38%; stretches Ga–Se"}, {"frequency_cm-1": 231, "symmetry": "A", "area_percent_of_strongest": 1, "kinetic_energy_and_motion": "Ga 65%, Se 27%; stretches Ga–Se"}], "optical_modes_by_where_symmetry_allows_them": {"Raman and infrared": "18A"}, "mean_electronic_permittivity": 8.59}, "structure": {"cell": {"a": 5.868, "b": 5.879, "c": 7.085, "alpha": 114.37, "beta": 113.48, "gamma": 90.86}, "sites": [["Zn", "1a", 0, 0, 0], ["Ga", "1a", 0.5206, 0.5226, 0.0012], ["Ga", "1a", 0.7549, 0.2819, 0.5158], ["Te", "1a", 0.1411, 0.121, 0.735], ["Te", "1a", 0.3788, 0.88, 0.2753], ["Te", "1a", 0.9136, 0.4189, 0.2733], ["Se", "1a", 0.6231, 0.6417, 0.7478]], "relaxed_in": "r²SCAN+rVV10", "starting_structure": "a calculated one from the Open Quantum Materials Database"}, "ground_state": {"method": "r²SCAN+rVV10", "program": "dft", "energy_above_hull_meV_per_atom": 12, "magnetic_order": "none"}, "notes_on_the_results": {"notes": ["The line at 103 cm⁻¹ is 79% as strong as the strongest, so the calculation's error could make them change places.", "In the vibration at 118 cm⁻¹, with the largest move of an atom taken as 0.1 Å, the first-order changes of length include +0.01 to +0.02 Å for Ga–Se (2.44 Å long), +0.02 Å for Zn–Se (2.48 Å long), +0.01 to +0.03 Å for Ga–Te (2.62 to 2.63 Å long) and +0.02 to +0.04 Å for Zn–Te (2.64 to 2.65 Å long).", "For the three strongest lines, the sites with at least 15% of the kinetic energy are: Se (46%) and Te1 (29%) in the A line at 118 cm⁻¹; Te3 (35%), Te2 (34%) and Ga2 (21%) in the A line at 103 cm⁻¹; Te1 (28%), Te2 (24%), Te3 (22%) and Se (19%) in the A line at 144 cm⁻¹. An element's sites are numbered in the structure's order.", "With a least direct gap of only 1.58 eV in r²SCAN+rVV10, the Raman strengths are rough, and in our test a gap of 1.2 eV gave ZnO the wrong strongest line. They grow fast as a gap narrows, so any error in the gap shows in them, and a laser of 2.33 eV that is near the real gap, or above it, gives other strengths, by resonance.", "Polar modes are given at their transverse frequencies, with only the Raman area that is scattered within about 15 cm⁻¹ of those. Their longitudinal and oblique waves scatter at other frequencies, up to 246 cm⁻¹, and are left out of the lines, the total and the shares."]}, "run_times": {"this_property": ["r²SCAN+rVV10 finite-difference Γ-point phonons with their ground state (7 atoms, 96 k-points): 2.2 min on 16 vCPUs (AMD EPYC).", "r²SCAN DFPT permittivity and Born charges with their ground state (7 atoms, 96 k-points, 294-point k-mesh for the density and further k-points of its own for the field's response): 98 s on 16 vCPUs (AMD EPYC).", "r²SCAN DFPT Raman tensors and χ⁽²⁾ with their ground state (7 atoms, 4×4×4 k-mesh, 448-point k-mesh for the density and further k-points of its own for the field's response): 18 min on 16 vCPUs (AMD EPYC).", "Together these used 5.8 vCPU-hours."]}}